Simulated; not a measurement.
{"formula": "Li2SnSe3", "space_group": "Cc", "property": "barrier to an ion's migration", "of": {"ion": "Li", "charge": 1, "mechanism": "vacancy", "path": "the easiest"}, "method": {"name": "r²SCAN+rVV10 in a supercell, on paths from nudged elastic bands in the learned potential PET-MAD", "program": "The DFT code, with UPET 0.3.1 and ASE 3.30 for the paths", "known_error": "For vacancies of singly charged cations in eleven crystals in our tests, plain r²SCAN missed measured barriers by 0.1 eV on average, and at worst by 0.3 eV."}, "notes": ["The barrier is the least energy, above the lowest form of one isolated vacancy, at which the hops that were found join into an endless path. The energy to make the vacancy, its binding to other defects, and zero-point motion are left out.", "The supercell has 48 atoms and repeats every 10.6 Å, with the crystal's lattice held. The vacancy is made by removing Li⁺, against a uniform background charge, so no polaron goes with it.", "The potential's own figures, the neighbours at the saddle and the size corrections come from structures that the learned potential PET-MAD relaxed and DFT didn't. The potential was trained on r²SCAN, and has no notion of charge.", "Each energy has its own size correction, for the strain between the defect and its periodic copies, which the potential finds in a cell of 288 atoms.", "An element's sites are numbered in the order in which the structure lists them.", "The search follows a limited number of forms and hops, and can miss a lower path.", "Fixed settings of the search for hops, unless a run says otherwise: BFGS relaxes the defect's forms to 0.015 eV/Å or for 150 steps, whichever comes first. Each hop is first relaxed halfway along, in up to 5 of the roomiest ways past the atoms in between. Only hops that may bear on a barrier, and a few more, get a band, by one of those ways. Another way gets one only if its middle lies below that band's top, so a lower way can be missed. A band starts with 5 to 9 images between its ends, and has springs of 1 eV/Å² and the improved tangent. FIRE moves it to 0.3 eV/Å or for 25 steps, and then, with its top image climbing and looser limits for the others, to 0.04 eV/Å or for 80 steps. A band that passes a resting place is split there. A top image that hasn't settled is then moved on its own, by BFGS. A hop is given up if its ends relax to other places, if over 0.12 eV/Å is left on its top image, or if an atom jumps over 2.2 Å between images. In a larger cell BFGS relaxes each form and saddle to 0.01 eV/Å or for 110 steps, with a saddle kept from moving along its unstable mode, or along its band if none is found. It counts as lost there if its fastest atom's distance to one of its 4 nearest neighbours changes by over 0.3 Å. Any band still running 120 minutes into the search is stopped, and so is any relaxation at 180 minutes.", "Fixed settings of the denser bands in PET-MAD: up to 12 hops that still have no saddle, and may decide the easiest path or the barrier that was asked for, get such bands from two starts, and keep the lower. Those have 7 to 35 images between their ends, whatever number the run has set, and springs of 5 eV/Å². FIRE moves them whole for up to 250 steps, and only then do their top images climb, by BFGS. They are given up 220 minutes into the search, and in this potential the search's other two limits on time are 180 minutes longer than usual.", "Fixed settings of DFT's correction of a hop: it takes up to 10 quasi-Newton steps, which start from the potential's force constants and move no atom over 0.2 Å. They end once the next is predicted to change the energy by under 0.02 eV, or 0.06 after the last that is allowed, and that change is added. A saddle whose first forces reach 0.15 eV/Å (rms) is also tested by a step off it, if any step is left.", "The values leave out spin–orbit coupling.", "The remaining notes are on the crystal's structure and ground state.", "The gap in r²SCAN+rVV10 is typically 20 to 30% too narrow, by our tests."], "caution": "Some of these results are doubtful; see the notes after them.", "structure": {"cell": {"a": 12.522, "b": 7.21, "c": 7.826, "beta": 120.98}, "sites": [["Li", "4a", 0, 0.0658, 0], ["Li", "4a", 0.1739, 0.4123, 0.5264], ["Sn", "4a", 0.3172, 0.0852, -0.0068], ["Se", "4a", 0.1235, 0.0972, 0.3746], ["Se", "4a", 0.2921, 0.4174, 0.897], ["Se", "4a", 0.4575, 0.0797, 0.3828]], "relaxed_in": "r²SCAN+rVV10", "starting_structure": "a measured one from the Crystallography Open Database"}, "values": {"barrier_eV": 0.42, "path_crosses_the_crystal": "along ⟨110⟩, or along a like direction in a separate row", "hops_calculated_in_DFT": [{"between": "Li2 and Li1", "length_Å": 4.03, "saddle_above_the_lowest_form_eV": 0.37}, {"between": "Li2 and Li1", "length_Å": 4.2, "saddle_above_the_lowest_form_eV": 0.42}, {"between": "Li2 and Li1", "length_Å": 4.01, "saddle_above_the_lowest_form_eV": 0.46}, {"between": "Li2 and Li1", "length_Å": 4.3, "saddle_above_the_lowest_form_eV": 0.47}], "energy_above_the_lowest_form_eV": {"Li2": 0.0, "Li1": 0.04}, "neighbours_of_the_moving_ion": {"at_the_limiting_saddle": "3 Se at 2.47 to 2.84 Å, 2 more Se at 3.06 to 3.22 Å and 1 Sn at 3.45 Å", "nearest_other_atom_there": "Li at 3.32 Å", "nearest_Se_there_had_they_not_moved": "2.12 to 2.88 Å", "nearest_Se_when_it_is_on_its_lattice_site": "4 at 2.51 to 2.67 Å"}, "size_correction_in_the_barrier_eV": -0.02, "by_the_learned_potential_alone": {"barrier_eV": 0.41, "energies_along_the_limiting_hop_without_size_correction_eV": [0.0, 0.13, 0.35, 0.43, 0.42, 0.41, 0.37, 0.2, 0.06], "limiting_hop_bows_by_Å": 0.9}}, "ground_state": {"method": "r²SCAN+rVV10", "program": "dft", "energy_above_hull_meV_per_atom": 0, "magnetic_order": "none"}, "notes_on_the_results": {"notes": ["As the potential relaxes it, without DFT, the vacancy is lowest at Li2. It is 0.06 eV higher at Li1.", "For the lowest vacancy, the limiting saddle, the other form and the other saddles, DFT's energy is that of a structure which the potential relaxed and DFT didn't, since DFT's forces on it were already small.", "On the potential's vacancy and saddle, r²SCAN+rVV10 found forces of 0.05 eV/Å (rms), for which the change from relaxing, under 0.02 eV, was only estimated.", "Of 8 candidate hops, the potential has a finished band for 7. With no correction for the cell's size, it has the limiting hop's top at 0.43 eV. The lowest hops that this calculation left to the potential are one from Li1 to Li1, of 4.03 Å in the bc plane, with its top at 0.58 eV; one from Li2 to Li2, of 4.11 Å in the bc plane, at 0.60 eV; one from Li2 to Li1, of 5.75 Å, at 0.86 eV. Those with no finished band include one from Li2 to Li1, of 4.33 Å, whose roughly relaxed middle lies at 0.88 eV.", "Joining hops into one network in all three directions takes 0.46 eV, by a calculation that rests partly on structures which only the potential relaxed.", "To the potential this lattice is squeezed, with a mean pressure of 0.7 GPa, which can shift its own values.", "In the supercell the potential has 0.43 eV for the saddle that limits its own easiest path, and on the same structures, with no atom moved, a second potential, PET-OMat, has 0.41 eV."]}, "run_times": {"this_property": ["The learned potential PET-MAD, relaxations and nudged elastic bands for a vacancy's hops, then single points of the smaller cell in PET-OMat (47 atoms, at least 7 paths, minima and saddles relaxed again with 287 atoms): 3.7 min on 16 vCPUs (AMD EPYC).", "The learned potential PET-MAD, finite-difference Hessian to precondition DFT's steps, 6 runs (47 atoms): 22 to 25 s each on 4 vCPUs (Intel Xeon), summing to 2.4 min.", "r²SCAN+rVV10 single point, 6 runs (47 atoms, 1 k-point, charged cell): 17 to 64 s each on 4 vCPUs, summing to 2.7 min.", "Together these used 80 vCPU-minutes."]}}